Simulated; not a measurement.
{"formula": "MgZnPo2", "space_group": "I-42d", "property": "refractive index and optical absorption", "method": {"name": "r²SCAN+rVV10 by independent particles, moved to HSE06's gap, without excitons, local fields, phonons or spin–orbit coupling", "program": "dft", "known_error": "In our test on PbTe, whose gap spin–orbit coupling nearly closes, this method falsely made it a solar cell of 28% efficiency."}, "notes": ["The onsets share the error of HSE06's gap. We have no test against measurement on compounds of Po or At, and in our tests on 56 of Tl, Pb or Bi, HSE06 without spin–orbit coupling missed the measured gap by 0.5 eV on average, and was usually too wide.", "The remaining notes are on the crystal's structure and ground state.", "Nearly all the compounds of Po from which the hull is built are copies of like elements' compounds, so a missing competing phase is likelier than usual.", "The ground state's two gaps alone don't show whether spin–orbit coupling has inverted the bands.", "Without spin–orbit coupling, the gap in r²SCAN+rVV10 of a compound of Pb, Bi or Po can be far wider than the real one, as it is in PbTe and Bi₂Te₃.", "With spin–orbit coupling a gap in r²SCAN+rVV10 is usually too narrow, unless the bands are inverted, so it needn't be nearer the real one than the gap without."], "caution": "Some of these results are doubtful; see the notes after them.", "values": {"refractive_index_at_long_wavelengths": 2.84, "electronic_permittivity": 8.04, "refractive_index_at_589_nm": 3.17, "refractive_index_at_589_nm_by_polarisation": {"across c": 3.16, "along c": 3.17}, "birefringence_at_long_wavelengths": 0.012, "birefringence_at_589_nm": 0.014, "abbe_number": null, "onset_of_direct_absorption_at_1_per_μm_eV": 1.25, "onset_above_band_gap_eV": 0.06, "onset_of_direct_absorption_at_10_per_μm_eV": 2.58, "direct_absorption_at_589_nm_per_μm": 5.9, "efficiency_of_an_ideal_solar_cell_0.5_μm_thick_by_direct_absorption_percent": 30.7}, "structure": {"cell": {"a": 6.484, "c": 12.825}, "sites": [["Mg", "4a", 0, 0, 0], ["Zn", "4b", 0, 0, 0.5], ["Po", "8d", 0.2681, 0.25, 0.125]], "relaxed_in": "r²SCAN+rVV10", "starting_structure": "a guess, made by putting other elements into another crystal's structure, with its cell estimated from like compounds, by learned potentials and a fit to DFT's volumes"}, "ground_state": {"method": "r²SCAN+rVV10", "program": "dft", "energy_above_hull_meV_per_atom": 15, "magnetic_order": "none"}, "notes_on_the_results": {"notes": ["Spin–orbit coupling takes much of HSE06's gap, so this spectrum, which lacks it, may be far from the real one.", "Every transition is moved up by 0.24 eV, which makes the least direct gap 1.19 eV, as in HSE06. That is also its band gap.", "The transition across r²SCAN+rVV10's least direct gap, at Γ, is allowed: its Kane energy 2|p|²/m is 14.43 eV, as a mean over polarisations (14 across c and 15 along c). That is summed over the 3 transitions within about 0.03 eV of the lowest.", "The polarisations' onsets lie close together: their spread, from where one reaches 1 per μm to where all do, is 0.02 eV.", "Up to 8 eV, the mean ε₂, smoothed by 0.1 eV, has peaks of 10 at 3.2 eV, 16 at 4.9 eV and 9.3 at 6.1 eV.", "Light of 589 nm lies above the direct gap, so the index there is the real part of a complex one, which we haven't tested and which can change fast with the wavelength. The mean index rises by 0.2639 from 656 to 486 nm, for an Abbe number of 8.2, which doesn't count, since the crystal absorbs at or near those wavelengths.", "Sunlight (AM1.5G) offers 40.3 mA/cm² above the band gap of 1.19 eV, of which a film 500 nm thick on a mirror, with no reflection at its front, absorbs 37.1. With only the radiative loss of a perfect absorber with that gap, a film's efficiency would be 30.7%.", "Spin–orbit coupling, which is left out, narrows the least direct gap by 0.84 eV, and may move the onsets by as much. The absorption at 589 nm could then be much stronger. A solar cell's efficiency could be far from this one.", "Spin–orbit coupling may invert these bands, which would make this spectrum's edge false."]}, "run_times": {"this_property": ["HSE06 single point (8 atoms, 75 k-points): 39 s on 16 vCPUs (Intel Xeon).", "r²SCAN+rVV10 single point with independent-particle optics, 2 runs (8 atoms, 147 k-points): 93 s (1 k-point for the optics, 14 empty bands) and 21 min (47 empty bands, k·p interpolation between the k-points) on 4 vCPUs (Intel Xeon).", "Together these used 99 vCPU-minutes."]}}